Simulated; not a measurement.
{"formula": "CsInTe2", "space_group": "C2/c", "property": "relaxed structure and ground state", "method": {"name": "HSEsol", "program": "dft", "in_general": "The crystal is relaxed with density functional theory in a plane-wave PAW code, using HSEsol, a hybrid of PBEsol with a quarter of exact exchange at short range, with spin. DFT starts from a learned potential's guess (PET-MAD or PET-OMat) where that lies near the starting structure, and from the starting structure too where the guess goes far. A few collinear magnetic orders are tried wherever a moment survives, and the relaxation keeps the starting symmetry unless such an order lowers it. All this is at 0 K, for perfectly ordered crystals, without zero-point energy, spin–orbit coupling, a Hubbard U or long-range dispersion forces. Here r²SCAN relaxes each crystal first and searches its magnetic orders. HSEsol then relaxes it again on a coarser k-mesh, and its energy is corrected to the usual mesh by the change that r²SCAN shows between the two. In HSE06, where we tested it, that leaves an error of about 2 meV per atom in an insulator, and up to 20 in a metal. Where both functionals give a crystal no moments and a gap of over 0.15 eV, and r²SCAN shows that the coarser mesh displaces its structure, that is corrected in the same way.", "caveats": ["Spin–orbit coupling, which is left out, may narrow this gap. In our tests on 257 tellurides, pooled over methods from PBE and r²SCAN to hybrids and G₀W₀, it took 0.2 eV off the gap in the median, and up to 0.6.", "HSEsol keeps HSE06's screening length, which HSE06's authors chose partly by its agreement with 13 solids' measured band gaps, and this crystal may have been among them."]}, "structure": {"cell": {"a": 12.363, "b": 12.363, "c": 18.025, "beta": 99.83}, "sites": [["Cs", "8f", 0.0356, 0.1866, 0.3962], ["Cs", "8f", 0.216, 0.4369, 0.1125], ["In", "8f", 0.1033, 0.1879, 0.6654], ["In", "8f", 0.1458, 0.4373, 0.8335], ["Te", "4e", 0, 0.4215, 0.25], ["Te", "4e", 0, 0.9527, 0.25], ["Te", "8f", 0.046, 0.3129, 0.9303], ["Te", "8f", 0.2048, 0.0615, 0.5693], ["Te", "8f", 0.2345, 0.1875, 0.2507]], "relaxed_in": "HSEsol", "starting_structure": "a measured one from the Crystallography Open Database", "before_relaxation": {"space_group": "C2/c", "cell": {"a": 12.355, "b": 12.362, "c": 18.105, "beta": 99.89}, "sites": [["Cs", "8f", 0.0361, 0.1874, 0.3966], ["Cs", "8f", 0.2154, 0.4372, 0.1108], ["In", "8f", 0.1031, 0.1877, 0.6654], ["In", "8f", 0.1458, 0.4369, 0.8336], ["Te", "4e", 0, 0.4222, 0.25], ["Te", "4e", 0, 0.9527, 0.25], ["Te", "8f", 0.0461, 0.3127, 0.9304], ["Te", "8f", 0.2049, 0.0614, 0.5698], ["Te", "8f", 0.235, 0.1878, 0.2507]]}}, "values": {"volume_Å3_per_atom": 42.42, "density_g_per_cm3": 4.92, "formation_energy_eV_per_atom": -0.867, "band_gap_eV": 2.29, "least_direct_gap_eV": 2.31, "magnetic_order": "none"}, "measured": ["Measured at an unlisted temperature: a = 12.355 Å, b = 12.362 Å, c = 18.105 Å and β = 99.89° (Lin et al., Inorganic Chemistry, 2013; COD 4336326). The relaxed volume is 0.3% smaller. In the measured cell, the relaxed fractional coordinates put every atom within 0.04 Å of its measured place."], "notes_on_the_results": {"notes": ["Relaxed CsInTe₂: space group C2/c, 32 atoms in the primitive cell, 42.42 Å³ per atom, 4.92 g/cm³", "Neighbours: Cs1 has 8 Te (6 at 3.78 to 3.89 and 2 at 4.39 to 4.44 Å) and 2 Cs at 4.37 and 4.38 Å. Cs2 has 8 Te (6 at 3.90 to 3.95 and 2 at 4.42 to 4.45 Å) and 2 Cs at 4.37 and 4.38 Å. In1 and In2 have 4 Te at 2.76 to 2.78 Å [InTe₄ tetrahedron, angles 103 to 114°]. Te1, Te2 and Te5 have 2 In at 2.76 Å (102° apart) and 4 Cs at 3.89 to 3.95 Å. Te3 and Te4 have 2 In at 2.77 to 2.78 Å (104° apart) and 4 Cs (2 at 3.78 to 3.90 and 2 at 4.39 to 4.45 Å).", "Formation energy: −0.867 eV per atom, from bcc Cs (space group Im-3m), tetragonal In (space group I4/mmm) and trigonal Te (space group P3_121).", "Magnetism: no moments.", "r²SCAN had relaxed the crystal to 44.48 Å³ per atom.", "Band gap (HSEsol): 2.29 eV, indirect, from the zone-boundary point k = (0.5, 0.5, 0) to Γ. The least direct gap is 2.31 eV, at Γ. Spin–orbit coupling, which is left out, may narrow this gap. In our tests on 257 tellurides, pooled over methods from PBE and r²SCAN to hybrids and G₀W₀, it took 0.2 eV off the gap in the median, and up to 0.6. On this structure r²SCAN's gap is 2.04 eV, and direct. Here k is in the reciprocal axes of the conventional cell."]}, "run_times": {"this_calculation": ["The learned potential PET-MAD, first guess at the structure, which DFT may not use (32 atoms): 13 s on 4 vCPUs (AMD EPYC).", "r²SCAN single point, 2 runs (32 atoms): 54 s (9 k-points, spin-polarised) and 62 s (30 k-points) on 16 vCPUs (Intel Xeon).", "r²SCAN single point (32 atoms, 9 k-points): 18 s on 4 vCPUs (AMD EPYC).", "r²SCAN relaxation, 2 runs (32 atoms): 23 s (9 k-points, 6 steps) and 72 s (30 k-points, 2 steps) on 16 vCPUs.", "HSEsol relaxation (32 atoms, 9 k-points, 5 steps): 32 min on 32 vCPUs (AMD EPYC).", "r²SCAN single point with band energies, 4 runs (32 atoms, 9 k-points): from 14 s (bands at 10 k-points) to 61 s (bands at 46 k-points) on 16 vCPUs (AMD EPYC), summing to 2.3 min.", "HSEsol single point with band energies (32 atoms, 4 k-points, bands at 1 k-point): 5.1 min on 32 vCPUs (AMD EPYC).", "Together these used 21 vCPU-hours."]}}